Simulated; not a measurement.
{"formula": "RbZnSbBr6", "space_group": "P312", "property": "spin–orbit splittings at the band edges", "method": {"name": "r²SCAN with spin–orbit coupling", "program": "dft", "known_error": "In our tests on 11 semiconductors with no atom heavier than tellurium, r²SCAN's split-off energies were typically 5% under the measured ones (in Carrier and Wei, arXiv:cond-mat/0403409), while its gaps are usually too narrow, and its spin splittings have had only one test against measurement (Sakano et al., arXiv:1205.3005)."}, "notes": ["The bands, and so the gap, were made self-consistent with spin–orbit coupling, with no atom moved.", "Coordinates of k are in the reciprocal axes of the conventional cell.", "The remaining notes are on the crystal's structure and ground state.", "The gap of a halide in r²SCAN+rVV10 is typically 25 to 35% too narrow, by our tests.", "With spin–orbit coupling a gap in r²SCAN+rVV10 is usually too narrow, so it needn't be nearer the real one than the gap without."], "structure": {"cell": {"a": 7.013, "c": 7.409}, "sites": [["Rb", "1a", 0, 0, 0], ["Zn", "1d", "1/3", "2/3", 0.5], ["Sb", "1f", "2/3", "1/3", 0.5], ["Br", "6l", 0.0209, 0.3794, 0.2898]], "relaxed_in": "r²SCAN+rVV10", "starting_structure": "a calculated one from the Alexandria database"}, "values": {"r²SCAN_gap_without_the_coupling_eV": 3.24, "r²SCAN_gap_with_the_coupling_eV": 2.92, "valence_top_at": "near k = (0.67, −0.33, 0.29)", "conduction_bottom_at": "near k = (0.67, −0.33, 0.21)", "valence_spin_splitting_meV": 75, "conduction_spin_splitting_meV": 370}, "ground_state": {"method": "r²SCAN+rVV10", "program": "dft", "energy_above_hull_meV_per_atom": 65, "magnetic_order": "none"}, "notes_on_the_results": {"notes": ["Without the coupling, neither edge is a threefold level that lies clear of the other bands, so no split-off energy is given.", "Spins at the valence edge: the band's two branches lie 75 meV apart, with their spins along [0 0 1]. The edge is a valley away from the k-points at which time reversal makes them meet, so it has no linear coefficient. Of such points the band comes nearest to the edge at M, 63 meV lower, near which its branches part by 2αk, with α of 0.23 eV Å roughly along [0 3 1], 0.15 along [2 1 0], and next to nothing at right angles to both.", "Spins at the conduction edge: the next level's spin isn't opposed to the edge's. The edge and the nearest level with an opposed spin lie 371 meV apart, with their spins along [0 0 1]. The edge is a valley away from the k-points at which time reversal makes them meet, so it has no linear coefficient. Of such points the band comes nearest to the edge at A, 139 meV higher, near which its branches part by 2αk, with α of 0.31 eV Å across [0 0 1] and 0.10 along it."]}, "run_times": {"this_property": ["r²SCAN single point, 2 runs (9 atoms): 10 s (48 k-points) and 21 s (150 k-points) on 4 vCPUs (Intel Xeon).", "r²SCAN single point with band energies, 2 runs (9 atoms, 48 k-points): 22 s (bands at 27 k-points) and 24 s (bands at 35 k-points) on 4 vCPUs (Intel Xeon).", "r²SCAN+SOC single point with band energies (9 atoms, 48 k-points, with a search for the band edges over many further k-points): 41 s on 16 vCPUs (Intel Xeon).", "Together these used 16 vCPU-minutes."]}}